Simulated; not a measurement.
{"formula": "Cs2PuO2Br4", "space_group": "P2_1/c", "property": "magnetic ground state among collinear orders", "method": {"name": "r²SCAN+U (U = 1 eV on Pu)", "program": "dft", "known_error": "Our tests don't give its error for the magnetic order of a compound of Np or Pu, and it can choose the wrong order, or give one to a crystal that really has none."}, "notes": ["The moments are spins alone, and a site's is that within a sphere whose radius is about 0.4 of its atom's shortest bond.", "The values with spin–orbit coupling rest on a further run, with no atom moved and the spins started along c. All the others leave it out. A small change in an actinide's spin doesn't show that the coupling matters little.", "The moments on plutonium are the spins alone, without the orbital moment, which opposes the spin and is usually as large or larger. The real moments on plutonium, and their order, may be quite different, or they may vanish."], "caution": "Some of these results are doubtful; see the notes after them.", "values": {"magnetic_order": "ferromagnetic", "kind_of_order_is_decided_in_this_method": false, "net_moment_μB_per_formula_unit": 2.0, "magnetisation_T": 0.075, "site_moments_μB": {"Pu": 1.66, "O": -0.11}, "with_spin_orbit": {"sizes_of_spin_moments_μB": {"Pu": 1.51}, "net_spin_moment_μB_per_formula_unit": 1.86}, "without_it_on_the_same_k_points": {"sizes_of_spin_moments_μB": {"Pu": 1.66}, "net_spin_moment_μB_per_formula_unit": 2.0}, "list_of_orders": [{"order": "parallel spins", "energy_meV_per_magnetic_atom": 0}, {"order": "spins opposed in none of the Pu–Pu pairs at 6.39 Å and half at 7.08 Å", "energy_meV_per_magnetic_atom": 0.0}, {"order": "spins opposed in all of the Pu–Pu pairs at 6.39 Å and half at 7.08 Å", "energy_meV_per_magnetic_atom": 0.1}, {"order": "spins opposed in none of the Pu–Pu pairs at 6.39 Å and all at 7.08 Å", "energy_meV_per_magnetic_atom": 0.1}]}, "structure": {"cell": {"a": 6.39, "b": 9.922, "c": 10.108, "beta": 105.02}, "sites": [["Cs", "4e", 0.3163, 0.1171, 0.6583], ["Pu", "2a", 0, 0, 0], ["O", "4e", 0.2023, 0.0985, 0.9622], ["Br", "4e", 0.1638, 0.0603, 0.2815], ["Br", "4e", 0.2587, 0.7348, 0.5287]], "relaxed_in": "r²SCAN+U (U = 1 eV on Pu)", "starting_structure": "a guess, made by putting other elements into another crystal's structure, and relaxing or resizing it with learned potentials"}, "ground_state": {"method": "r²SCAN+U", "program": "dft", "energy_above_hull_meV_per_atom": 91}, "notes_on_the_results": {"notes": ["By their coarse meshes of k-points, the list's energies can be several meV off.", "The lowest orders that were compared lie within 1 meV per magnetic atom of each other, so in this method the crystal would order only below about 10 K, if at all, unless other pairs of spins couple more strongly.", "The magnetic order is undecided, since the lowest states are too close to rank with confidence. One of them has opposed spins and no net moment, and the values are for another.", "This is the lowest state found from seven collinear starts. The list's distances and energies, per Pu, are from rougher runs with fewer k-points, on the structure relaxed from parallel spins. With the full k-points, and relaxed only where that promised a gain, the best other state (spins opposed in none of the pairs at 6.39 Å and all at 7.08 Å) lies within 0.1 meV per Pu of it. The list leaves out further states, from +0.1 up.", "The electrons with a U may settle in several states, and this is the lowest that a search found in this cell."]}}